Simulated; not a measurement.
{"formula": "TeSe2", "space_group": "R-3m", "property": "orbital make-up of the electronic states", "method": {"name": "r²SCAN+rVV10, with Löwdin's projections of the states", "program": "our DFT code", "known_error": "In our tests on 61 crystals, our DFT code and VASP agreed within 0.05 eV on a centre and 1 point on a share nine times in ten, but another choice of orbitals often changes a share by 10 to 60% of itself, and typically moves a centre by 0.1 eV, or by 0.3 for an early metal's d and 0.7 for a metal's p."}, "notes": ["Our DFT code projects the states on free atoms' orbitals, made orthogonal by Löwdin's method, and our own script averages over energy, so counts and shares are approximate.", "A shell's centre is the mean energy of the middle 80% of its filled states, over all its element's atoms, and its marks are the means around their 10% and 90% points. Its count includes its share of the bonds, so a formally empty shell has one too.", "Energies are from the valence-band top, and states are counted down to −17 eV. A shell may have gaps between its marks, so its centre is a mean and needn't be a level. Weight in a distant band can pull a mark far out, and the centre too.", "The shares of the highest filled and the lowest empty state are means over any states that are degenerate with them. Those within 0.3 eV can differ, since a flatter band nearby can outweigh that state.", "The rest of the states lies in shells that aren't named, such as most elements' outer s, or in no orbital, as between the atoms.", "These states are calculated without spin–orbit coupling, which would split Se 4p and Te 5p, and could mix or swap the make-up of the band edges.", "The remaining notes are on the crystal's structure and ground state.", "The ground state's two gaps alone don't show whether spin–orbit coupling has inverted the bands.", "With spin–orbit coupling a gap in r²SCAN+rVV10 is usually too narrow, unless the bands are inverted, so it needn't be nearer the real one than the gap without."], "caution": "The crystal's structure or ground state is in some doubt; see the notes after the results.", "structure": {"cell": {"a": 3.937, "c": 37.108}, "sites": [["Te", "3a", 0, 0, 0], ["Te", "3b", 0, 0, 0.5], ["Se", "6c", 0, 0, 0.1217], ["Se", "6c", 0, 0, 0.2884]], "relaxed_in": "r²SCAN+rVV10", "starting_structure": "a calculated one from the Alexandria database"}, "values": {"filled_shells": {"Te 5s": {"electrons_per_atom": 2.0, "centre_eV": -11.52, "lower_mark_eV": -14.9, "upper_mark_eV": -3.2}, "Te 5p": {"electrons_per_atom": 3.2, "centre_eV": null, "lower_mark_eV": null, "upper_mark_eV": -2.9}, "Se 4p": {"electrons_per_atom": 4.4, "centre_eV": -2.59, "lower_mark_eV": -5.8, "upper_mark_eV": -0.7}}, "shares_within_0.3_eV_of_the_valence_band_top_percent": {"Se 4p": 83, "Te 5s": 12, "Te 5p": 2, "the rest": 2}, "shares_within_0.3_eV_of_the_conduction_band_bottom_percent": {"Te 5p": 51, "Se 4p": 32, "Te 5s": 2, "the rest": 16}, "shares_of_the_highest_filled_state_percent": {"Se 4p": 78, "Te 5s": 16, "the rest": 6}, "shares_of_the_lowest_empty_state_percent": {"Te 5p": 62, "Se 4p": 18, "the rest": 19}}, "ground_state": {"method": "r²SCAN+rVV10", "program": "our DFT code", "energy_above_hull_meV_per_atom": 14, "magnetic_order": "none"}, "notes_on_the_results": {"notes": ["Part of Te 5p lies far down, among the s bands, which pull its lower mark down to −10.4 eV, and can pull its centre too, which comes out at −4.82 eV, so neither is given as a value.", "The remaining notes are on the crystal's structure and ground state.", "The crystal's relaxation began in space group C2/m with 6 atoms in the primitive cell, and ended within 0.03 Å of the higher symmetry of space group R-3m.", "The crystal lies 14 meV per atom above another structure of this formula, one from the Materials Project in space group C2, whose strongest bonds, judged by their lengths, form chains.", "In r²SCAN+rVV10, a gap as narrow as this crystal's is often half the real one, or less."]}, "run_times": {"this_property": ["Our DFT code, r²SCAN+rVV10 single point with density of states (6 atoms, 9×9×9 k-mesh, 16×16×16 k-mesh for the density of states): 32 s on 16 vCPUs (AMD EPYC)."]}}